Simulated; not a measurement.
{"formula": "NiAsS", "space_group": "Pca2_1", "property": "relaxed structure and formation energy", "method": {"name": "r²SCAN", "program": "dft", "known_error": "On magnetic metals in our tests, it missed measured formation enthalpies by 0.08 eV per atom and volumes by 2% on average. Its competing phases and elements may have used any of our builds. Put on one zero, their energies agreed within 0.13 meV per atom in nine of ten, but about one magnetic run in fifty ended in another state."}, "notes": ["A learned potential took the relaxation's first steps, and DFT finished it. No distortion of lower symmetry was looked for, except any that an order of spins or orbitals brings, so the crystal may be unstable against one.", "The hull is built from a list of measured and predicted phases of these elements, in the same method. Most of those were relaxed by a learned potential and then loosely by DFT, which in a few left the potential's cell as it was.", "In our tests the cohesive energies of 22 transition metals missed by 0.4 eV per atom on average, and a compound carries its elements' errors in proportion.", "The states at the Fermi level are averaged over about 0.1 eV.", "r²SCAN can give a metal moments that are too large, or that the real one lacks, and can choose the wrong order."], "caution": "Some of these results are doubtful; see the notes after them.", "structure": {"cell": {"a": 5.69, "b": 5.712, "c": 5.685}, "sites": [["Ni", "4a", 0.0056, 0.241, 0], ["As", "4a", 0.1172, 0.6317, 0.1154], ["S", "4a", 0.1135, 0.1348, 0.385]], "relaxed_in": "r²SCAN", "before_relaxation": {"source": "a calculated one from the Alexandria database", "space_group": "Pca2_1", "cell": {"a": 5.705, "b": 5.701, "c": 5.707}, "sites": [["Ni", "4a", 0.0077, 0.2387, 0], ["As", "4a", 0.1205, 0.6293, 0.1186], ["S", "4a", 0.1147, 0.133, 0.3829]]}}, "values": {"formation_energy_eV_per_atom": -0.377, "energy_above_hull_meV_per_atom": 0, "cohesive_energy_eV_per_atom": 3.87, "band_gap_eV": 0.0, "states_at_fermi_level_per_eV_per_atom": 0.42, "unenhanced_sommerfeld_coefficient_mJ_per_K2_per_mol_of_atoms": 0.98, "density_g_per_cm3": 5.96, "volume_Å3_per_atom": 15.4, "magnetic_order": "ferromagnetic", "kind_of_order_is_decided_in_this_method": false, "net_moment_μB_per_formula_unit": 0.72, "dimensions_of_bonding": 3, "is_polar": true, "nearest_neighbours_Å": {"As–S": 2.28, "Ni–S": 2.34}, "neighbours": {"Ni": "3 S (2 at 2.34 and 1 at 2.35 Å) and 3 As (2 at 2.41 and 1 at 2.42 Å) [NiS₃As₃ octahedron, angles 84 to 96°]", "As": "1 S at 2.28 Å and 3 Ni (2 at 2.41 and 1 at 2.42 Å)", "S": "1 As at 2.28 Å and 3 Ni (2 at 2.34 and 1 at 2.35 Å)"}, "shortest_distances_of_other_pairs_Å": {"Ni–Ni": 3.96}, "lowest_mixture_of_other_formulas": [{"formula": "Ni3S4", "space_group": "Fd-3m", "share_of_atoms": 0.467, "formation_energy_eV_per_atom": -0.484, "structure_is_from": "the Materials Project"}, {"formula": "NiAs2", "space_group": "Pnnm", "share_of_atoms": 0.4, "formation_energy_eV_per_atom": -0.28, "structure_is_from": "the Materials Project"}, {"formula": "As4S4", "space_group": "P2_1/c", "share_of_atoms": 0.133, "formation_energy_eV_per_atom": -0.169, "structure_is_from": "the Materials Project"}], "energy_above_that_mixture_meV_per_atom": -17}, "measured": ["Measured on NiAsS (gersdorffite): density 5.964 g/cm³ (299 K, X-ray cell volume).", "Measured on NiAsS (phase not stated): density 5.9 g/cm³.", "Measured on NiAsS (P213): volume 15.34 Å³/atom (diffraction).", "Measured on NiAsS (P213): volume 15.28 Å³/atom (diffraction)."], "notes_on_the_results": {"notes": ["Through its 3 S, Ni shares corners with 6 Ni (Ni–S–Ni 115 to 116°). That count leaves out As.", "The formation energy is relative to ferromagnetic fcc Ni, black As (not its usual form) and orthorhombic S₈.", "Another structure of this formula, a measured one (COD 9012258) in space group P2_13, lies 3 meV per atom below the crystal, which counts as a tie, and has nearly the same volume.", "The relaxed crystal is itself among the listed phases, one built by analogy with a form of CoAsS.", "The magnetic order is undecided, since the lowest states are too close to rank with confidence."]}, "run_times": {"relaxation_and_ground_state": ["The learned potential PET-OMat, first guess at the structure, which DFT may not use (12 atoms): 4 s on 4 vCPUs (AMD EPYC).", "r²SCAN single point, 8 runs (12 atoms): from 22 s (54 k-points, spin-polarised) to 71 s (200 k-points, spin-polarised, light settings) on 4 vCPUs (Intel Xeon), summing to 6.2 min.", "r²SCAN single point, 17 runs (spin-polarised): from 11 s (12 atoms, 250 k-points, light settings) to 58 s (12 atoms, 432 k-points) on 16 vCPUs, summing to 8.7 min.", "r²SCAN relaxation, 3 runs: from 10 s (12 atoms, 200 k-points, 6 steps) to 1.8 min (24 atoms, 216 k-points, spin-polarised, 4 steps) on 16 vCPUs, summing to 2.6 min.", "r²SCAN single point, 2 runs (12 atoms, 200 k-points, spin-polarised, light settings): 82 s to 2.4 min each on 16 vCPUs (Intel Xeon).", "r²SCAN single point with band energies, 3 runs (12 atoms, 432 k-points, spin-polarised): from 33 s (bands at 15 k-points) to 58 s (bands at 101 k-points) on 16 vCPUs (Intel Xeon), summing to 2.5 min.", "Together these used 5.1 vCPU-hours."]}}